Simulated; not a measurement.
{"formula": "Li2Cr3PaN6", "space_group": "C2/m", "property": "orbital make-up of the electronic states", "method": {"name": "r²SCAN, with Löwdin's projections of the states", "program": "our DFT code", "known_error": "In our tests on 61 crystals, our DFT code and VASP agreed within 0.05 eV on a centre and 1 point on a share nine times in ten, but another choice of orbitals often changes a share by 10 to 60% of itself, and typically moves a centre by 0.1 eV, or by 0.3 for an early metal's d and 0.7 for a metal's p."}, "notes": ["Our DFT code projects the states on free atoms' orbitals, made orthogonal by Löwdin's method, and our own script averages over energy, so counts and shares are approximate.", "A shell's centre is the mean energy of the middle 80% of its filled states, over all its element's atoms, and its marks are the means around their 10% and 90% points. Its count includes its share of the bonds, so a formally empty shell has one too.", "What a shell has below the lowest energy that is counted, as in the 2s bands of N, O and F, is left out, so its count can be short.", "Energies are from the Fermi level, and states are counted down to −12 eV. A shell may have gaps between its marks, so its centre is a mean and needn't be a level. Weight in a distant band can pull a mark far out, and the centre too.", "In reality the 5f states of Pa are much changed by spin–orbit coupling and by correlation, which are left out, so their figures are only a rough guide.", "Densities of states are of both spins, and are converged to about 5%, except beside narrow peaks and in dips. Those at the Fermi level are averaged over about 0.1 eV, so beside a steep edge they take in its tail.", "The rest of the states lies in shells that aren't named, such as most elements' outer s, or in no orbital, as between the atoms. Most metals' empty p shells aren't projected on, so their neighbours' counts and shares take in part of that weight.", "The d shell of Pa is wide enough to take in part of the neighbours' states, so its weight in the filled states and at the Fermi level can be too high.", "The remaining notes are on the crystal's structure and ground state.", "Few compounds of Pa have been made, so a missing competing phase is likelier than usual.", "DFT can miss strong correlation in the 5f bands of protactinium, so the real states at the Fermi level may be quite different.", "r²SCAN can give a metal moments that are too large, or that the real one lacks, and can choose the wrong order."], "caution": "The crystal's structure or ground state is in some doubt; see the notes after the results.", "structure": {"cell": {"a": 5.148, "b": 8.865, "c": 5.385, "beta": 106.97}, "sites": [["Li", "4g", 0, 0.1625, 0], ["Cr", "2c", 0, 0, 0.5], ["Cr", "4h", 0, 0.3188, 0.5], ["Pa", "2b", 0, 0.5, 0], ["N", "4i", 0.2653, 0, 0.2825], ["N", "8j", 0.2332, 0.1655, 0.7178]], "relaxed_in": "r²SCAN", "starting_structure": "a calculated one from the Alexandria database"}, "values": {"filled_shells": {"Cr 3d": {"electrons_per_atom": 4.3, "centre_eV": -2.63, "lower_mark_eV": -5.2, "upper_mark_eV": -0.4}, "Pa 6d": {"electrons_per_atom": 2.0, "centre_eV": -4.14, "lower_mark_eV": -5.8, "upper_mark_eV": -1.6}, "Pa 5f": {"electrons_per_atom": 1.7, "centre_eV": -2.26, "lower_mark_eV": -4.5, "upper_mark_eV": -0.6}, "N 2p": {"electrons_per_atom": 4.0, "centre_eV": -3.45, "lower_mark_eV": -5.4, "upper_mark_eV": -1.2}}, "states_at_the_fermi_level_per_eV_per_atom": 0.21, "mean_states_per_eV_per_atom_in_ranges_from_the_fermi_level": {"−1.5 to 0 eV": 0.48, "−0.3 to 0 eV": 0.4, "0 to 0.3 eV": 0.26, "0 to 1.5 eV": 0.17}, "shares_at_the_fermi_level_percent": {"Cr 3d": 50, "N 2p": 41, "Pa 5f": 5, "Pa 6d": 1, "the rest": 4}, "states_at_the_fermi_level_per_eV_per_atom_of_its_element": {"Cr 3d": 0.42, "Pa 6d": 0.019, "Pa 5f": 0.12, "N 2p": 0.17}}, "ground_state": {"method": "r²SCAN", "program": "our DFT code", "energy_above_hull_meV_per_atom": 66, "magnetic_order": "ferrimagnetic", "kind_of_order_is_decided_in_this_method": false}, "notes_on_the_results": {"notes": ["Within 1.5 eV of the Fermi level the density of states, per eV and atom and averaged over about 0.1 eV, is highest (0.78) at −0.60 eV. It stays above half of that from −0.97 to −0.12 eV. Unaveraged, it is under 0.002, as in a gap or a very light band, from about +0.73 to +1.13 eV.", "The remaining notes are on the crystal's structure and ground state.", "The magnetic order is undecided, since most of the net moment is that of Cr spins, alone or in chains or layers, on which the other spins' couplings largely cancel, and no order was obtained that differs only in that these alternate.", "In its magnetic order, a distortion shifts atoms by up to 0.05 Å, which is averaged out in the structure that is given.", "Without a U, r²SCAN may turn an insulating nitride with moments into a metal: in our tests HSE06 opened a gap of over 0.3 eV in 12 of 40 such metals."]}, "run_times": {"this_property": ["Our DFT code, r²SCAN single point with density of states (12 atoms, 448 k-points, 2,925-point k-mesh for the density of states, spin-polarised): 2.9 min on 16 vCPUs (Intel Xeon)."]}}